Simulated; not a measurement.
{"formula": "Y2Ni3Ga6", "space_group": "P-62m", "property": "orbital make-up of the electronic states", "method": {"name": "r²SCAN, with Löwdin's projections of the states", "program": "our DFT code", "known_error": "In our tests on 61 crystals, our DFT code and VASP agreed within 0.05 eV on a centre and 1 point on a share nine times in ten, but another choice of orbitals often changes a share by 10 to 60% of itself, and typically moves a centre by 0.1 eV, or by 0.3 for an early metal's d and 0.7 for a metal's p."}, "notes": ["Our DFT code projects the states on free atoms' orbitals, made orthogonal by Löwdin's method, and our own script averages over energy, so counts and shares are approximate.", "A shell's centre is the mean energy of the middle 80% of its filled states, over all its element's atoms, and its marks are the means around their 10% and 90% points. Its count includes its share of the bonds, so a formally empty shell has one too.", "Energies are from the Fermi level, and states are counted down to −12 eV, or −17 for Y 4d, Ga 4s and Ga 4p. A shell may have gaps between its marks, so its centre is a mean and needn't be a level. Weight in a distant band can pull a mark far out, and the centre too.", "Densities of states are of both spins, and are converged to about 5%, except beside narrow peaks and in dips. Those at the Fermi level are averaged over about 0.1 eV, so beside a steep edge they take in its tail.", "The rest of the states lies in shells that aren't named, such as most elements' outer s, or in no orbital, as between the atoms. Most metals' empty p shells aren't projected on, so their neighbours' counts and shares take in part of that weight.", "The d shell of Y is wide enough to take in part of the neighbours' states, so its weight in the filled states and at the Fermi level can be too high."], "structure": {"cell": {"a": 7.359, "c": 3.98}, "sites": [["Y", "2c", "1/3", "2/3", 0], ["Ni", "3g", 0.3673, 0, 0.5], ["Ga", "3f", 0.2012, 0, 0], ["Ga", "3g", 0.6909, 0, 0.5]], "relaxed_in": "r²SCAN", "starting_structure": "a calculated one from the Alexandria database"}, "values": {"filled_shells": {"Y 4d": {"electrons_per_atom": 2.0, "centre_eV": -2.5, "lower_mark_eV": -6.4, "upper_mark_eV": -0.3}, "Ni 3d": {"electrons_per_atom": 8.9, "centre_eV": -1.84, "lower_mark_eV": -2.9, "upper_mark_eV": -0.8}, "Ga 4s": {"electrons_per_atom": 1.1, "centre_eV": -6.49, "lower_mark_eV": -9.9, "upper_mark_eV": -2.4}, "Ga 4p": {"electrons_per_atom": 2.2, "centre_eV": -3.27, "lower_mark_eV": -7.9, "upper_mark_eV": -0.5}}, "states_at_the_fermi_level_per_eV_per_atom": 0.5, "mean_states_per_eV_per_atom_in_ranges_from_the_fermi_level": {"−1.5 to 0 eV": 0.77, "−0.3 to 0 eV": 0.57, "0 to 0.3 eV": 0.42, "0 to 1.5 eV": 0.38}, "shares_at_the_fermi_level_percent": {"Ga 4p": 40, "Ni 3d": 26, "Y 4d": 23, "Ga 4s": 4, "the rest": 6}, "states_at_the_fermi_level_per_eV_per_atom_of_its_element": {"Y 4d": 0.63, "Ni 3d": 0.48, "Ga 4s": 0.04, "Ga 4p": 0.37}}, "ground_state": {"method": "r²SCAN", "program": "our DFT code", "energy_above_hull_meV_per_atom": 88, "magnetic_order": "none"}, "notes_on_the_results": {"notes": ["Within 1.5 eV of the Fermi level the density of states, per eV and atom and averaged over about 0.1 eV, is highest (1.18) at the lower end of that range. Within 1.5 eV of the Fermi level it is lowest (0.23) at +1.30 eV."]}, "run_times": {"this_property": ["Our DFT code, r²SCAN single point with density of states (11 atoms, 324 k-points, 2,057-point k-mesh for the density of states): 17 s on 16 vCPUs (AMD EPYC)."]}}